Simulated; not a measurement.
{"formula": "Y3Ag3HfSe8", "space_group": "R-3m", "property": "orbital make-up of the electronic states", "method": {"name": "r²SCAN+rVV10, with Löwdin's projections of the states", "program": "our DFT code", "known_error": "In our tests on 61 crystals, our DFT code and VASP agreed within 0.05 eV on a centre and 1 point on a share nine times in ten, but another choice of orbitals often changes a share by 10 to 60% of itself, and typically moves a centre by 0.1 eV, or by 0.3 for an early metal's d and 0.7 for a metal's p."}, "notes": ["Our DFT code projects the states on free atoms' orbitals, made orthogonal by Löwdin's method, and our own script averages over energy, so counts and shares are approximate.", "A shell's centre is the mean energy of the middle 80% of its filled states, over all its element's atoms, and its marks are the means around their 10% and 90% points. Its count includes its share of the bonds, so a formally empty shell has one too.", "The shares of the highest filled and the lowest empty state are means over any states that are degenerate with them. Those within 0.3 eV can differ, since a flatter band nearby can outweigh that state.", "The rest of the states lies in shells that aren't named, such as most elements' outer s, or in no orbital, as between the atoms. Most metals' empty p shells aren't projected on, so their neighbours' counts and shares take in part of that weight.", "The d shell of Y is wide enough to take in part of the neighbours' states, so its weight in the filled states can be too high.", "These states are calculated without spin–orbit coupling, which would split Hf 5d and Se 4p.", "The remaining notes are on the crystal's structure and ground state.", "r²SCAN+rVV10 puts Cu's and Ag's filled d levels too high, so such a compound's gap is typically 0.6 to 1.1 eV too narrow, and can close.", "With spin–orbit coupling a gap in r²SCAN+rVV10 is usually too narrow, so it needn't be nearer the real one than the gap without."], "values": {"filled_shells": {"Ag 4d": {"electrons_per_atom": 9.9, "centre_eV": -3.09, "lower_mark_eV": -4.0, "upper_mark_eV": -1.3}, "Y 4d": {"electrons_per_atom": 1.8, "centre_eV": null, "lower_mark_eV": null, "upper_mark_eV": -0.9}, "Hf 5d": {"electrons_per_atom": 2.5, "centre_eV": null, "lower_mark_eV": null, "upper_mark_eV": -1.6}, "Se 4p": {"electrons_per_atom": 4.7, "centre_eV": -2.54, "lower_mark_eV": -4.3, "upper_mark_eV": -0.7}}, "shares_within_0.3_eV_of_the_valence_band_top_percent": {"Se 4p": 73, "Ag 4d": 19, "Y 4d": 3, "Hf 5d": 1, "the rest": 3}, "shares_within_0.3_eV_of_the_conduction_band_bottom_percent": {"Hf 5d": 44, "Y 4d": 33, "Se 4p": 10, "Ag 4d": 1, "the rest": 12}, "shares_of_the_highest_filled_state_percent": {"Se 4p": 77, "Ag 4d": 19, "Y 4d": 1, "Hf 5d": 1, "the rest": 2}, "shares_of_the_lowest_empty_state_percent": {"Y 4d": 45, "Hf 5d": 37, "Se 4p": 10, "the rest": 9}}, "structure": {"cell": {"a": 8.133, "c": 19.52}, "sites": [["Ag", "9d", 0.5, 0, 0.5], ["Y", "9e", 0.5, 0, 0], ["Hf", "3a", 0, 0, 0], ["Se", "6c", 0, 0, 0.2508], ["Se", "18h", 0.1583, 0.8417, 0.0787]], "relaxed_in": "r²SCAN+rVV10", "starting_structure": "a calculated one from the Alexandria database"}, "ground_state": {"method": "r²SCAN+rVV10", "program": "our DFT code", "energy_above_hull_meV_per_atom": 50, "magnetic_order": "none"}, "notes_on_the_results": {"notes": ["Part of Y 4d lies far down, among the s bands, which pull its lower mark down to −11.4 eV, and can pull its centre too, which comes out at −3.48 eV, so neither is given as a value.", "Part of Hf 5d lies far down, among the s bands, which pull its lower mark down to −10.4 eV, and can pull its centre too, which comes out at −3.52 eV, so neither is given as a value.", "Energies are from the valence-band top, and states are counted down to −12 eV, or −17 for Y 4d, Hf 5d and Se 4p. A shell may have gaps between its marks, so its centre is a mean and needn't be a level. Weight in a distant band can pull a mark far out, and the centre too."]}, "run_times": {"this_property": ["Our DFT code, r²SCAN+rVV10 single point with density of states (15 atoms, 4×4×4 k-mesh, 9×9×9 k-mesh for the density of states): 38 s on 16 vCPUs (AMD EPYC)."]}}